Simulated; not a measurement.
{"formula": "MnFe3Sb2(PO4)6", "space_group": "P1", "property": "Mössbauer parameters", "of": {"nucleus": "121Sb"}, "method": {"name": "r²SCAN", "program": "dft", "known_error": "In our tests its isomer shifts missed 16 measured ones by 0.5 mm/s on average, and its quadrupole couplings missed 83 measured ones of various elements, three of them Sb's, by 10% in the median."}, "notes": ["The parameters are for atoms at rest. Velocities are for the γ ray of 37.13 keV. They are calculated without the U, on the structure and in the magnetic order that r²SCAN+U gave. The coupling is eQVzz, for the ground level's tabulated quadrupole moment Q of −543 mb (Stone, IAEA, INDC(NDS)-0833, 2021). A site's number counts its element's sites in the structure's order.", "The hyperfine field rests on the calculated magnetic order, leaves out its orbital and dipolar parts, and isn't given as a value. At Sb in Pd₂MnSb it was 15% too large (Phys. Rev. C 13, OSTI 7362589).", "The isomer shift is against InSb, from the density at the nucleus by a straight line that is fitted to the measured shifts of 16 sites. In our tests that line put InSb itself at +0.47 mm/s, and not at zero. How well it ranks similar crystals hasn't been tested.", "Spin–orbit coupling is left out, which can move the gradients at and beside Sb. In our tests it moved some heavy elements' by next to nothing, and Bi's in Bi₂Se₃ by over half.", "The gradients are those of the magnetic state, whose order, uneven filling of the orbitals or slight distortion can give a site a gradient or an asymmetry that the structure's symmetry forbids.", "The remaining notes are on the crystal's structure and ground state.", "In our tests on oxides, the gap in r²SCAN with a U missed measured ones by 0.5 eV on average, and was about as often too wide as too narrow.", "r²SCAN+U can choose the wrong magnetic order, or give one to a crystal that really has none.", "With a U, an order of the d orbitals can distort a crystal far more than it really does."], "caution": "The crystal's structure or ground state is in some doubt; see the notes after the results.", "values": {"sites": {"Sb1": {"isomer_shift_mm_per_s": -7.74, "quadrupole_coupling_mm_per_s": 12.36, "Vzz_1e21_V_per_m2": -28.2, "asymmetry": 0.43, "Vzz_axis": "at 40° to its shortest bond (to O)", "contact_hyperfine_field_T": null}, "Sb2": {"isomer_shift_mm_per_s": -7.87, "quadrupole_coupling_mm_per_s": 10.88, "Vzz_1e21_V_per_m2": -24.8, "asymmetry": 0.35, "Vzz_axis": "at 37° to its shortest bond (to O)", "contact_hyperfine_field_T": null}}, "mean_isomer_shift_mm_per_s": -7.8}, "structure": {"cell": {"a": 8.44, "b": 8.542, "c": 8.697, "alpha": 115.45, "beta": 90.6, "gamma": 119.53}, "sites": [["Mn", "1a", 0, 0, 0], ["Fe", "1a", 0.1501, 0.2968, 0.5564], ["Fe", "1a", 0.4786, 0.9349, 0.479], ["Fe", "1a", 0.6917, 0.3597, 0.0641], ["Sb", "1a", 0.2927, 0.5882, 0.9802], ["Sb", "1a", 0.8085, 0.6156, 0.4831], ["P", "1a", 0.0842, 0.4592, 0.2875], ["P", "1a", 0.3033, 0.1636, 0.8041], ["P", "1a", 0.3828, 0.1734, 0.3101], ["P", "1a", 0.5959, 0.8796, 0.8093], ["P", "1a", 0.7859, 0.8506, 0.2721], ["P", "1a", 0.8615, 0.4059, 0.7401], ["O", "1a", 0.0705, 0.3101, 0.1025], ["O", "1a", 0.0764, 0.4716, 0.759], ["O", "1a", 0.1112, 0.4058, 0.4263], ["O", "1a", 0.1311, 0.9944, 0.8208], ["O", "1a", 0.2133, 0.0606, 0.1525], ["O", "1a", 0.2288, 0.6815, 0.3379], ["O", "1a", 0.2415, 0.3055, 0.7831], ["O", "1a", 0.3588, 0.2949, 0.4878], ["O", "1a", 0.3608, 0.0681, 0.6457], ["O", "1a", 0.4313, 0.0254, 0.3113], ["O", "1a", 0.4562, 0.6964, 0.8416], ["O", "1a", 0.4616, 0.3233, 0.9779], ["O", "1a", 0.5123, 0.8153, 0.6214], ["O", "1a", 0.5616, 0.3522, 0.2956], ["O", "1a", 0.5906, 0.8083, 0.2885], ["O", "1a", 0.6155, 0.0776, 0.9509], ["O", "1a", 0.7354, 0.1777, 0.6114], ["O", "1a", 0.7867, 0.8971, 0.82], ["O", "1a", 0.7884, 0.6583, 0.2397], ["O", "1a", 0.8268, 0.8974, 0.1216], ["O", "1a", 0.8358, 0.5321, 0.671], ["O", "1a", 0.8459, 0.469, 0.9289], ["O", "1a", 0.8859, 0.4386, 0.2844], ["O", "1a", 0.9434, 0.0236, 0.4481]], "relaxed_in": "r²SCAN+U (U = 1.7 eV on Mn and 2.5 eV on Fe)", "starting_structure": "a calculated one from the Materials Project"}, "ground_state": {"method": "r²SCAN+U", "program": "dft", "energy_above_hull_meV_per_atom": 57, "magnetic_order": "ferrimagnetic", "kind_of_order_is_decided_in_this_method": false}, "notes_on_the_results": {"notes": ["At Sb1 the calculation gives a contact hyperfine field of +1.6 T, counted as positive along the crystal's net spin moment.", "At Sb2 the calculation gives a contact hyperfine field of −4.1 T, counted as positive along the crystal's net spin moment.", "By Löwdin's projections, Sb1's valence shell holds 1.83 s and 1.55 p electrons, of which the p orbital along the axis of Vzz holds 0.66 electrons, and the two across it 0.45 each on average; Sb2's valence shell holds 1.83 s and 1.57 p electrons, of which the p orbital along the axis of Vzz holds 0.65 electrons, and the two across it 0.46 each on average. These counts move charge from anions to cations, so they compare only between sites with like neighbours, and to about 0.03 electron. In our tests such counts followed large changes of a gradient, but not always those of about 10%. In a few test crystals an s electron was worth about −19 mm/s of shift, and a p electron +1.", "The remaining notes are on the crystal's structure and ground state.", "The crystal's relaxation began in space group R3 with 36 atoms in the primitive cell, and didn't keep that symmetry.", "The magnetic order is undecided, since the lowest states are too close to rank with confidence.", "The electrons with a U may settle in several states, and this is the lowest that a search found in this cell."]}, "run_times": {"this_property": ["r²SCAN single point, 3 runs (36 atoms, spin-polarised): from 78 s (3×3×3 k-mesh) to 3.8 min (100 k-points) on 16 vCPUs (AMD EPYC), summing to 8.6 min.", "r²SCAN single point with electric field gradients (36 atoms, 100 k-points, spin-polarised): 2.6 min on 16 vCPUs (AMD EPYC).", "Together these used 3.0 vCPU-hours."]}}